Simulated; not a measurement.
{"formula": "Zr4ON3F5", "space_group": "P2_1/c", "property": "band gap", "method": {"name": "HSE06, without phonons or spin–orbit coupling, but for the values that name the coupling", "program": "dft", "known_error": "In our tests on 150 semiconductors to which it gave 1 to 4 eV, HSE06 missed the measured gap by 0.3 eV on average, and was up to about 1 eV too narrow in ionic ones."}, "notes": ["Coordinates of k are in the reciprocal axes of the conventional cell."], "structure": {"cell": {"a": 5.148, "b": 5.37, "c": 21.549, "beta": 90.31}, "sites": [["Zr", "4e", 0.1867, 0.2099, 0.1279], ["Zr", "4e", 0.1903, 0.7338, 0.75], ["Zr", "4e", 0.1982, 0.733, 0.5007], ["Zr", "4e", 0.1989, 0.2169, 0.3717], ["O", "4e", 0.0154, 0.0372, 0.5601], ["N", "4e", 0.0295, 0.0373, 0.938], ["N", "4e", 0.0408, 0.0049, 0.6856], ["N", "4e", 0.0435, 0.0056, 0.8123], ["F", "4e", 0.424, 0.1216, 0.2515], ["F", "4e", 0.4313, 0.6277, 0.6514], ["F", "4e", 0.4355, 0.6388, 0.8506], ["F", "4e", 0.452, 0.1182, 0.0477], ["F", "4e", 0.4755, 0.1215, 0.4488]], "relaxed_in": "r²SCAN", "starting_structure": "a calculated one from the Materials Project"}, "values": {"band_gap_eV": 3.62, "gap_type": "indirect", "valence_top_at": "Γ", "conduction_bottom_at": "zone-boundary point k = (0.5, 0, 0)", "least_direct_gap_eV": 3.76, "least_direct_gap_at": "zone-boundary point k = (0.5, 0, 0)", "band_gap_with_spin_orbit_eV": 3.62}, "ground_state": {"method": "r²SCAN", "program": "dft", "energy_above_hull_meV_per_atom": 0, "band_gap_eV": 2.83, "magnetic_order": "none"}, "notes_on_the_results": {"notes": ["Spin–orbit coupling doesn't change the gap in r²SCAN on this structure, and so is taken not to change HSE06's."]}, "run_times": {"this_property": ["HSE06 single point with band energies (52 atoms, 18 k-points, bands at 8 k-points): 51 s on 32 vCPUs (AMD EPYC).", "r²SCAN+SOC single point with band energies (52 atoms, 18 k-points, with a search for the band edges over many further k-points): 81 s on 16 vCPUs (AMD EPYC).", "Together these used 49 vCPU-minutes.", "Of these, the runs added for a study of the band edges with spin–orbit coupling (methods run: r²SCAN+SOC) used 22 vCPU-minutes.", "A calculation may also rest on runs that weren't added for it."]}}